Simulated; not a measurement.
{"formula": "Tm3CuO6", "space_group": "P-1", "property": "relaxed structure and formation energy", "method": {"name": "r²SCAN", "program": "our DFT code", "known_error": "On compounds of trivalent lanthanides with 4f in the core in our tests, it missed measured volumes by 1.5% and five formation enthalpies by 0.1 eV per atom on average. Its competing phases and elements may have used any of our builds. Put on one zero, their energies agreed within 0.13 meV per atom in nine of ten, but about one magnetic run in fifty ended in another state."}, "notes": ["A learned potential took the relaxation's first steps, and DFT finished it. No distortion of lower symmetry was looked for, except any that an order of spins or orbitals brings, so the crystal may be unstable against one.", "The hull is built from a list of measured and predicted phases of these elements, in the same method. Most of those were relaxed by a learned potential and then loosely by DFT, which in a few left the potential's cell as it was.", "A label such as Tm1 counts that element's sites, in the structure's order.", "The formation energy is relative to hcp Tm (taken without spin, though weak 5d moments would lower that metal by about 25 meV per atom in r²SCAN with 4f frozen), fcc Cu and O₂ molecules.", "Our list of phases has no other structure of this formula, so none was compared.", "Tm is calculated as trivalent, with its 4f electrons held in the core, so their moment and levels are left out. Its PAW file is pslibrary's, regenerated with an added f projector that was set by agreement with VASP.", "Holding 4f in the core leaves false steps in formation energy from one lanthanide to the next. In our tests against measurement, and relative to La₂O₃, the sesquioxides in plain r²SCAN are bound too weakly by 0.4 eV for each Pr, 0.25 for Nd and 0.1 for Sm, and too strongly by up to 0.1 for Tb to Er and 0.2 for Tm. Gd's and Lu's, with 4f in the valence, are 0.15 and 0.2 too weak on that scale. The steps are smaller in alloys. The energy above the hull mostly cancels these steps. A frozen 4f shell overstates the lanthanides' contraction. In our r²SCAN tests against measured cells, insulators' volumes were typically 2% too large with Pr or Nd and 1 to 2% too small with Dy to Tm, against 0.5% too large with Y, La or Lu. Tm's empty 4f level may really lie below the conduction band, and narrow the gap.", "In our tests on oxides and fluorides of Cu or Ag that is beyond divalent, the gap in r²SCAN was typically 45 to 65% narrower than HSE06's, which may itself be too wide."], "values": {"formation_energy_eV_per_atom": -3.174, "energy_above_hull_meV_per_atom": 20, "band_gap_eV": 1.03, "gap_is_direct": false, "least_direct_gap_eV": 1.26, "density_g_per_cm3": 9.05, "volume_Å3_per_atom": 12.22, "magnetic_order_without_4f_moments": "none", "dimensions_of_bonding": 3, "is_polar": false, "nearest_neighbours_Å": {"Cu–O": 1.83, "Tm–O": 2.16}, "neighbours": {"Tm1": "6 O (4 at 2.22 and 2 at 2.23 Å) [2 more O at 3.01 Å]", "Tm2": "7 O at 2.16 to 2.42 Å", "Cu": "4 O (2 at 1.83 and 2 at 1.87 Å) [CuO₄ square]", "O1": "1 Cu at 1.83 Å and 3 Tm (1 at 2.23, 1 at 2.25 and 1 at 2.30 Å)", "O2": "1 Cu at 1.87 Å and 3 Tm (1 at 2.29, 1 at 2.31 and 1 at 2.42 Å)", "O3": "4 Tm (1 at 2.16, 2 at 2.22 and 1 at 2.25 Å)"}, "shortest_distances_of_other_pairs_Å": {"Tm–Cu": 3.04, "Tm–Tm": 3.39, "Cu–Cu": 3.48}, "lowest_mixture_of_other_formulas": [{"formula": "Tm2O3", "space_group": "Ia-3", "share_of_atoms": 0.625, "formation_energy_eV_per_atom": -4.015, "structure_is_from": "the Materials Project"}, {"formula": "TmCu2O4", "space_group": "C2/c", "share_of_atoms": 0.35, "formation_energy_eV_per_atom": -1.952, "structure_is_from": "the Materials Project"}, {"formula": "O2", "space_group": "C2/m", "share_of_atoms": 0.025, "formation_energy_eV_per_atom": -0.028, "structure_is_from": "the Materials Project"}], "energy_above_that_mixture_meV_per_atom": 20}, "structure": {"cell": {"a": 3.484, "b": 5.318, "c": 6.755, "alpha": 90.66, "beta": 102.31, "gamma": 91.73}, "sites": [["Tm", "1a", 0, 0, 0], ["Tm", "2i", 0.3904, 0.4663, 0.7313], ["Cu", "1b", 0, 0, 0.5], ["O", "2i", 0.1258, 0.8078, 0.2982], ["O", "2i", 0.1543, 0.2984, 0.3913], ["O", "2i", 0.4768, 0.7423, 0.9755]], "relaxed_in": "r²SCAN", "before_relaxation": {"source": "a calculated one from the Open Quantum Materials Database", "space_group": "P-1", "cell": {"a": 3.476, "b": 5.327, "c": 6.767, "alpha": 90.45, "beta": 102.43, "gamma": 91.72}, "sites": [["Tm", "1a", 0, 0, 0], ["Tm", "2i", 0.3891, 0.4667, 0.7306], ["Cu", "1b", 0, 0, 0.5], ["O", "2i", 0.1279, 0.8084, 0.298], ["O", "2i", 0.156, 0.3002, 0.3915], ["O", "2i", 0.4762, 0.742, 0.9754]]}}, "notes_on_the_results": {"notes": ["Through its 6 O, Tm1 shares edges with 6 Tm, and corners with 4 Tm (Tm–O–Tm 115 to 120°) and 2 Cu. Through its 7 O, Tm2 shares edges with 7 Tm and 1 Cu, and corners with 2 Tm and 3 Cu. Through its 4 O, Cu shares edges with 2 Tm, and corners with 8 Tm.", "The relaxed crystal is itself among the listed phases, one from OQMD.", "No lower state came from starting with parallel or opposed spins.", "The band gap is indirect, from Γ to the zone-boundary point k = (0, 0.5, 0). The least direct gap lies at a point near k = (0.04, 0.48, −0.03). Here k is in the reciprocal axes of the conventional cell."]}, "run_times": {"relaxation_and_ground_state": ["The learned potential PET-OMat, first guess at the structure, which DFT may not use (10 atoms): 11 s on 4 vCPUs (Intel Xeon).", "Our DFT code, r²SCAN single point, 3 runs (10 atoms): from 10 s (84 k-points, light settings) to 22 s (84 k-points, spin-polarised) on 4 vCPUs (Intel Xeon), summing to 45 s.", "Our DFT code, r²SCAN single point, 2 runs: 15 s (20 atoms, 48 k-points, spin-polarised, light settings) and 20 s (10 atoms, 330 k-points) on 16 vCPUs (Intel Xeon).", "Our DFT code, r²SCAN relaxation (10 atoms, 84 k-points, 6 steps): 9 s on 16 vCPUs (Intel Xeon).", "Our DFT code, r²SCAN single point with band energies (10 atoms, 84 k-points, bands at 235 k-points): 25 s on 16 vCPUs (Intel Xeon).", "Our DFT code, r²SCAN single point with band energies, 2 runs (10 atoms, 84 k-points): 16 s (bands at 14 k-points) and 16 s (bands at 15 k-points) on 4 vCPUs (Intel Xeon).", "Together these used 24 vCPU-minutes."]}}